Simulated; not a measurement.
{"formula": "Li3MnTi2Se6", "space_group": "P-1", "property": "electric field gradients and quadrupole couplings", "method": {"name": "r²SCAN", "program": "dft", "known_error": "In our tests on 74 crystals, none a known magnet or with a U, 83 quadrupole couplings lay typically 10% from the measured ones, but small ones can be far off, and in four salts with nearly degenerate d orbitals Fe's Mössbauer splittings were mostly 1.6 to 3 times too large."}, "notes": ["The gradients are for atoms at rest. Vzz is the tensor's principal value of largest size. A coupling is the size of eQVzz/h, for the isotope's tabulated quadrupole moment Q (Stone, IAEA, INDC(NDS)-0833, 2021). A site's number counts its element's sites in the structure's order.", "The gradients are those of the magnetic state, whose order, uneven filling of the orbitals or slight distortion can give a site a gradient or an asymmetry that the structure's symmetry forbids. Where it makes a site's atoms differ, the largest is given. An NQR line leaves out the hyperfine field of that order, which would split it.", "The remaining notes are on the crystal's structure and ground state.", "r²SCAN can choose the wrong magnetic order, or give one to a crystal that really has none."], "caution": "Some of these results are doubtful; see the notes after them.", "structure": {"cell": {"a": 6.468, "b": 6.468, "c": 6.72, "alpha": 71.08, "beta": 80.99, "gamma": 60.41}, "sites": [["Li", "1a", 0, 0, 0], ["Li", "2i", 0.3221, 0.3538, 0.0011], ["Mn", "1g", 0, 0.5, 0.5], ["Ti", "2i", 0.3475, 0.8465, 0.5009], ["Se", "2i", 0.0012, 0.2328, 0.2703], ["Se", "2i", 0.3423, 0.0759, 0.7466], ["Se", "2i", 0.3433, 0.576, 0.2712]], "relaxed_in": "r²SCAN", "starting_structure": "a calculated one from the Alexandria database"}, "values": {"sites": {"Li1": {"Vzz_1e21_V_per_m2": -0.043, "asymmetry": 0.06, "isotope": "7Li", "quadrupole_coupling_size_MHz": 0.041, "highest_NQR_line_MHz": 0.021}, "Li2": {"Vzz_1e21_V_per_m2": 0.016, "asymmetry": 0.6, "isotope": "7Li", "quadrupole_coupling_size_MHz": 0.016, "highest_NQR_line_MHz": 0.008}, "Mn": {"Vzz_1e21_V_per_m2": 1.69, "asymmetry": 0.08, "Vzz_axis": "towards a neighbouring Se", "isotope": "55Mn", "quadrupole_coupling_size_MHz": 13.5, "highest_NQR_line_MHz": 4.04}, "Ti": {"Vzz_1e21_V_per_m2": 2.46, "asymmetry": 0.91, "isotope": "49Ti", "quadrupole_coupling_size_MHz": 14.7, "highest_NQR_line_MHz": 2.87}, "Se1": {"Vzz_1e21_V_per_m2": -1.44, "asymmetry": 0.64}, "Se2": {"Vzz_1e21_V_per_m2": -2.02, "asymmetry": 0.65}, "Se3": {"Vzz_1e21_V_per_m2": -1.37, "asymmetry": 0.46}}}, "ground_state": {"method": "r²SCAN", "program": "dft", "energy_above_hull_meV_per_atom": 17, "magnetic_order": "antiferromagnetic"}, "notes_on_the_results": {"notes": ["By Löwdin's projections, Mn's d orbitals hold 5.37 electrons, and dxy + dx²−y² − (dxz + dyz)/2 − dz² is +0.02, with z along the axis of Vzz. These counts move charge from anions to cations, so they compare only between sites with like neighbours, and to about 0.03 electron. A positive imbalance makes Vzz more positive, but uneven p orbitals, which aren't counted, often outweigh it.", "Where the asymmetry is near 1, Vzz's sign and axis say little.", "The remaining notes are on the crystal's structure and ground state.", "The crystal's relaxation began in space group C2/m with 12 atoms in the primitive cell, and didn't keep that symmetry.", "Without a U, the gap in r²SCAN of a compound with moments on an open d shell can be several times too narrow."]}, "run_times": {"this_property": ["r²SCAN single point with electric field gradients (24 atoms, 90 k-points, spin-polarised): 2.9 min on 16 vCPUs (Intel Xeon).", "r²SCAN single point (24 atoms, 90 k-points, spin-polarised): 50 s on 16 vCPUs (AMD EPYC).", "Together these used 60 vCPU-minutes."]}}